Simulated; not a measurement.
{"formula": "AgSbSO2F6", "space_group": "P2_1/c", "property": "large polarons", "method": {"name": "r²SCAN, by Fröhlich's model and Feynman's solution of it, from the band masses, the Born charges and the vibrations at Γ", "program": "dft", "known_error": "In our tests on six simple semiconductors and halides, the electrons' coupling lay within 20% of the value that follows from measurements in five (listed by Devreese, arXiv:cond-mat/0004497) and was half of it in CuCl (whose measured phonon we took from memory), and holes, edges of d or f bands and compounds of Pb, Bi or Po weren't tested."}, "notes": ["Spin–orbit coupling is left out. Where an edge is made of the levels of Sb, other than s levels, it can change that carrier's mass severalfold, and the other values change with the mass.", "Masses are in electron masses, at the polar phonons' energy from each band edge, and α is the Fröhlich coupling. The model leaves out short-range forces, which can trap a carrier whatever its α.", "Here k is in the reciprocal vectors of the cell that is given.", "The remaining notes are on the crystal's structure and ground state.", "r²SCAN puts Cu's and Ag's filled d levels too high, so such a compound's gap is typically 1 to 2 eV too narrow, and can close.", "With spin–orbit coupling a gap in r²SCAN is usually too narrow, so it needn't be nearer the real one than the gap without."], "caution": "The crystal's structure or ground state is in some doubt; see the notes after the results.", "values": {"electron_frohlich_coupling": 27.4, "electron_polaron_binding_meV": null, "electron_polaron_mass_m_e": null, "hole_frohlich_coupling": null, "hole_polaron_binding_meV": null, "hole_polaron_mass_m_e": null, "mean_longitudinal_polar_phonon_meV": 27}, "structure": {"cell": {"a": 7.535, "b": 8.099, "c": 13.231, "beta": 123.58}, "sites": [["Ag", "4e", 0.2068, 0.2426, 0.4666], ["Sb", "4e", 0.132, 0.7407, 0.3742], ["S", "4e", 0.5019, 0.575, 0.7259], ["O", "4e", 0.3639, 0.0459, 0.6449], ["O", "4e", 0.4174, 0.0707, 0.1508], ["F", "4e", 0.0789, 0.6925, 0.4958], ["F", "4e", 0.0698, 0.5344, 0.881], ["F", "4e", 0.1588, 0.2008, 0.2479], ["F", "4e", 0.1745, 0.714, 0.7481], ["F", "4e", 0.2005, 0.5146, 0.3747], ["F", "4e", 0.4245, 0.7188, 0.9928]], "relaxed_in": "r²SCAN", "starting_structure": "a calculated one from the Materials Project"}, "ground_state": {"method": "r²SCAN", "program": "dft", "energy_above_hull_meV_per_atom": 1, "magnetic_order": "none"}, "notes_on_the_results": {"notes": ["ε∞ is 2.38 and ε₀ is 5.15, and 1/ε∞ − 1/ε₀, as a mean over directions, is 0.227. The longitudinal polar modes that screen most lie between 10 and 81 meV. One mean stands for them only roughly.", "Electrons, at the zone-boundary point k = (0.5, 0, −0.5): the conductivity mass is 18, and α uses ⟨√m⟩² = 25, over 2 bands. Summed over the polar modes, α is 27.45, and with a mean phonon of 27 meV the length √(ħ/2mω) is 2.3 Å. The polaron is bound by 2250 meV, and its mass is 610000. With the band's anisotropy, the coupling is taken to add to the polaron's mass as α = 36.31 would in a round band. The bands' mixing, which is left out, would make the polaron heavier. By direction and band, the masses run from about 7.2 to 470 or more, so one mass stands for them only roughly. The polaron's binding and mass count as no value, since so strongly coupled a carrier may well trap itself and hop, which a large polaron's model doesn't describe.", "Holes, at the zone-boundary point k = (0.5, 0, 0): their bands are flat in some direction, so they have no mass, and the model doesn't apply.", "The remaining notes are on the crystal's structure and ground state.", "The ground state's band edges weren't searched for again with spin–orbit coupling, so its gap with that may be too wide."]}, "run_times": {"this_property": ["r²SCAN DFPT Γ-point phonons, permittivity and Born charges with their ground state (44 atoms, 24 k-points, further k-points of its own for the field's response): 3.3 min on 16 vCPUs (AMD EPYC).", "r²SCAN single point with band energies, 4 runs (44 atoms, 18 k-points): from 16 s (bands at 15 k-points) to 91 s (bands at 105 k-points) on 16 vCPUs (Intel Xeon), summing to 3.3 min.", "Together these used 1.8 vCPU-hours."]}}